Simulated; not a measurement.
{"formula": "RbCuZrTe2S", "space_group": "Cmcm", "property": "optical response and colour of a metal", "method": {"name": "r²SCAN+rVV10", "program": "dft", "known_error": "In our tests on 21 metals, its reflectance near 633 nm missed the measured one by 4 percentage points in the median, but by 19 to 28 in copper, TiN and AuAl₂, and in an earlier test by 38 in VN."}, "notes": ["The spectrum is that of independent particles, without local fields or spin–orbit coupling. The free electrons' damping isn't calculated, but taken as 0.1 eV. The transitions between bands are smeared by 0.1 eV, and their lifetimes, which would smooth peaks and dips, are left out.", "A reflectance is a flat surface's at normal incidence, and the colour is that of its mirror reflection in daylight. They and ε are means over polarisations. The film is free-standing and has that mean ε, and the sunlight is AM1.5G. The sphere is far smaller than the wavelength, and a value for a range is a mean over photon energy.", "The remaining notes are on the crystal's structure and ground state.", "r²SCAN+rVV10 puts Cu's and Ag's filled d levels too high, so such a compound's gap is typically 0.6 to 1.1 eV too narrow, and can close."], "caution": "Some of these results are doubtful; see the notes after them.", "structure": {"cell": {"a": 3.998, "b": 15.78, "c": 10.221}, "sites": [["Rb", "4c", 0, 0.2745, 0.25], ["Cu", "4c", 0, 0.5275, 0.25], ["Zr", "4a", 0, 0, 0], ["Te", "8f", 0, 0.3709, 0.5526], ["S", "4c", 0, 0.9516, 0.25]], "relaxed_in": "r²SCAN+rVV10", "starting_structure": "a calculated one from the Open Quantum Materials Database"}, "values": {"unscreened_plasma_energy_of_free_electrons_eV": null, "polarisation_of_plasmon_and_onset": "none, as they are those of the mean ε", "lowest_plasmon_eV": null, "interband_onset_eV": null, "reflectance_percent": {"450 nm": 31, "550 nm": 39, "633 nm": 36, "650 nm": 36}, "permittivity_at_633_nm": {"ε1": 13, "ε2": 6.4}, "interband_ε2": {"0.5 eV": 10, "0.75 eV": 6.9, "1 eV": 2.9, "1.25 eV": 3.5, "1.5 eV": 3.2, "2 eV": 7.4, "3 eV": 4.0, "5 eV": 6.9}, "colour_CIELAB": {"L*": 68, "a*": -3, "b*": 9, "C*": 10}, "sunlight_absorbed_by_an_opaque_piece_percent": 67, "daylight_through_a_10_nm_film_percent": 35, "width_of_hyperbolic_range_eV": 0.0, "absorption_of_a_small_sphere_in_water_um2_per_um3": {"400 to 700 nm": 14, "700 to 1350 nm": 3.4}, "mean_interband_ε2_from_800_to_2500_nm": 4.9}, "ground_state": {"method": "r²SCAN+rVV10", "program": "dft", "energy_above_hull_meV_per_atom": 19, "magnetic_order": "none"}, "notes_on_the_results": {"notes": ["In this method it is a semimetal, whose few free carriers depend on how the Fermi level is smeared. Their plasma energy comes out about 0.3 eV (0.5 along a, 0.1 along b and 0.1 along c), which is too rough to count as a value, and the plasmon gets none either.", "Up to 8 eV, the mean ε₂ of the transitions between bands has local peaks of 14 at 2.2 eV and 7.9 at 4.4 eV. It is already over 1 at 0.3 eV, the lowest energy that is looked at, so no onset is given.", "At 633 nm, by axis, ε is 3.8 + 7.7i along a, 14 + 3.6i along b and 22 + 7.8i along c. Depending on the polarisation, it reflects 32% along a, 34% along b and 43% along c, a contrast of 12 points by the unrounded values.", "Between 0.5 and 5 eV, a small sphere of it in water absorbs with its most prominent peak at 2.92 eV, where its cross-section for each volume is 24 μm² per μm³ and ε is −1.4 + 5.2i for the polarisation that absorbs most. By 5 eV that cross-section has risen further, to 41. The sphere's plasmon needs ε₁ near −3.5 and a small ε₂.", "From 6.85 eV to 8 eV, the highest that is looked at, ε₁ is negative for one polarisation and positive for another, and that is the widest of several such stretches. But to count as hyperbolic it has to be larger in size than ε₂ in both, and no such range is 0.05 eV wide. Within that stretch it comes nearest at 7.08 eV, where ε is 1.1 + 4.8i along a, −1.5 + 6.5i along b and 0.20 + 5.9i along c."]}, "run_times": {"this_property": ["r²SCAN+rVV10 single point with independent-particle optics (12 atoms, 270 k-points, 177 bands, k·p interpolation between the k-points): 67 s on 16 vCPUs (Intel Xeon)."]}}